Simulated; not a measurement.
{"molecule": "GaF3(py)", "what": "The cross section and rate for the ionisation of trifluoro(pyridine)gallium by electrons, with its polarisability, in the gas", "formula": "C5H5F3GaN", "ligands": {"py": "pyridine"}, "about": "Each species is calculated as one molecule in vacuum, in its lowest form found. Molecules are chosen to fill series, and some have never been made.", "series": ["The ions of MF3(py), in the gas", "The ions of Ga(py)X3, in the gas", "The ions of GaF3L (L neutral), in the gas"], "method": {"structure": "The lowest form found of the neutral, a singlet, from starts that the learned potential OrbMol-v2 proposed. It was relaxed in ωB97X-D3(BJ), in PySCF.", "cross_section": "The binary-encounter-Bethe (BEB) model of Kim and Rudd (Phys. Rev. A 50, 3954), a formula with no fitted constant, on the binding and kinetic energies of Hartree–Fock orbitals from PySCF 2.15.1. Those are in def2-TZVP. The level with the largest share (100%) of the orbital that ωB97X-D3(BJ)'s ion lacks is moved to ωB97M-V's vertical ionisation energy, as is any that lies above that, and the others keep Hartree–Fock's energies, which are often too deep. The rates depend strongly on those levels, so they're rougher than the peak. It's the total over all the ions that a collision gives, but leaves out excitation followed by autoionisation. Orbitals of like energies are listed together. Atoms beyond Ne have that basis uncontracted, and SBKJC core potentials, after Huo and Kim (Chem. Phys. Lett. 319, 576). Ionisation from those cores is left out.", "on_G₀W₀'s_levels": "The same sum, on ωB97X-D3(BJ)'s orbitals in that basis, with their binding energies from PySCF's G₀W₀ (density-fitted, by analytic continuation), and with no level moved. Each estimates a band of the photoelectron spectrum, without spin–orbit coupling, though beyond about 20 eV a real band often breaks up into satellites. Levels that DFT puts deeper than 40 eV only keep DFT's energies, and are marked so. A level's make-up is Löwdin's, in the free atoms' orbitals.", "dipole_and_polarisability": "ωB97M-V without its VV10 term, in PySCF, with all electrons in x2c-TZVPPall and diffuse functions. The polarisability is the electronic part alone, from the dipole in small static fields."}, "checks_against_measurements": ["On 13 measured peak cross sections of main-group molecules (etchants, CO2 and halides of Si, Ga, Ge and Sn), BEB on Hartree–Fock's levels is off by a mean of 1.54 Å² (20.6%), and it misses the limits that were set beforehand (20% in values, 50% in their differences, and 85% of those with the right sign). Its mean signed error is -9.8%, and its largest is 3.71 Å². Its differences between related molecules are 38% off, and 10 of the 11 that are clearly not zero have the right sign. On those 13, BEB on G₀W₀'s levels is off by 22.7%, and misses the limits too. On 7 more (alcohols, oxides of nitrogen and C2H2), which are too few to judge, the two are off by 12.5% and 20.6%, or 16.1% and 19.5% with a rough value for SiMe4.", "The rates, and the cross sections away from the peak, aren't checked.", "On 240 measured photoelectron bands up to 20 eV, of 50 small closed-shell molecules with no metal (matched in order), G₀W₀ is off by a mean of 0.24 eV (1.6%) and at most 1.0 eV, which passes the limit of 3% that was set beforehand. On 58 measured first bands of closed shells, many with heavy atoms, G₀W₀ is off by a mean of 0.15 eV (1.3%) and at most 0.5 eV, which passes the limit of 3% that was set beforehand. Radicals' aren't checked.", "On 16 measured polarisabilities (of hydrides, halides, three metallocenes and OsO4), ωB97M-V is off by a mean of 0.31 Å³ (3.6%), which passes the limit of 6% that was set beforehand, as do its trends. It had no case like this one, so this counts as unchecked."], "vertical_ionisation_energy_eV": {"ωB97M-V": 11.05, "PBE0-D3(BJ)": 11.02, "r²SCAN-D4": 10.73, "B2GP-PLYP-D3(BJ)": 11.15}, "Hartree–Fock_orbitals_[binding_eV,kinetic_eV,electrons]": [[10.9, 28.9, 2, "moved to the ionisation energy"], [12.2, 32.7, 2], [14.1, 59.4, 2], [15.5, 88.0, 6], [15.6, 72.5, 4], [15.9, 69.6, 4], [16.4, 65.6, 2], [16.6, 79.2, 2], [17.0, 45.4, 2], [17.4, 57.7, 2], [17.9, 34.0, 2], [18.7, 50.0, 2], [19.2, 39.0, 2], [19.7, 42.5, 2], [21.4, 29.8, 2], [25.0, 43.2, 4], [29.8, 45.2, 2], [31.1, 60.4, 2], [32.3, 343.0, 10], [36.5, 52.8, 2], [40.8, 107.3, 6], [123.5, 166.5, 6], [179.4, 88.4, 2], [308.0, 435.9, 10], [426.0, 601.9, 2], [713.4, 1013.4, 6]], "BEB_cross_section_Å²": {"12 eV": 0.105, "15 eV": 0.695, "20 eV": 2.95, "30 eV": 7.74, "50 eV": 12.9, "70 eV": 14.8, "100 eV": 15.4, "200 eV": 13.5, "500 eV": 8.68, "1000 eV": 5.51}, "its_peak": {"eV": 98, "Å²": 15.4}, "BEB_rate_coefficient_for_Maxwellian_electrons_m³_per_s": {"kT = 2 eV": {"value": 1.1e-16, "with_the_methods'_highest_and_lowest_ionisation_energies": [1.1e-16, 1.3e-16]}, "kT = 3 eV": {"value": 1.3e-15, "with_the_methods'_highest_and_lowest_ionisation_energies": [1.2e-15, 1.3e-15]}, "kT = 5 eV": {"value": 1.1e-14, "with_the_methods'_highest_and_lowest_ionisation_energies": [1.1e-14, 1.1e-14]}, "kT = 10 eV": {"value": 7.5e-14, "with_the_methods'_highest_and_lowest_ionisation_energies": [7.5e-14, 7.6e-14]}}, "on_G₀W₀'s_levels": {"G₀W₀_levels_[binding_eV,kinetic_eV,electrons,make-up]": [[11.1, 31.4, 2, "97% C 2p"], [12.1, 40.3, 2, "62% C 2p, 25% N 2p"], [12.7, 77.2, 2, "47% F 2p, 27% N 2p"], [13.4, 90.2, 8, "96% F 2p"], [13.6, 88.3, 2, "97% F 2p"], [14.0, 63.8, 2, "56% F 2p, 20% C 2p"], [14.5, 39.6, 2, "61% C 2p, 29% H 1s"], [14.6, 80.2, 4, "90% F 2p"], [15.5, 32.5, 2, "57% C 2p, 37% N 2p"], [15.6, 59.1, 2, "42% F 2p, 29% C 2p"], [16.4, 34.1, 2, "71% C 2p, 24% H 1s"], [16.9, 47.5, 2, "29% C 2p, 26% F 2p"], [17.6, 37.3, 2, "37% H 1s, 37% C 2p"], [17.8, 43.0, 2, "74% C 2p"], [19.4, 30.8, 2, "48% C 2p, 22% H 1s"], [22.1, 45.8, 4, "42% C 2p, 29% C 2s"], [25.9, 57.3, 2, "56% C 2s"], [26.7, 342.1, 10, "95% Ga 3d"], [26.8, 51.9, 2, "54% C 2s, 25% C 2p"], [31.0, 51.6, 2, "39% N 2s, 31% C 2s"], [34.9, 107.5, 6, "88% F 2s"], [105.3, 165.3, 6, "100% Ga 3p", "DFT's"], [156.2, 87.7, 2, "100% Ga 3s", "DFT's"], [281.8, 435.4, 10, "99% C 1s", "DFT's"], [394.7, 601.3, 2, "100% N 1s", "DFT's"], [671.9, 1012.9, 6, "100% F 1s", "DFT's"]], "BEB_cross_section_Å²": {"12 eV": 0.0899, "15 eV": 1.06, "20 eV": 4.31, "30 eV": 9.95, "50 eV": 15.7, "70 eV": 17.6, "100 eV": 18.1, "200 eV": 15.6, "500 eV": 9.99, "1000 eV": 6.31}, "its_peak": {"eV": 94, "Å²": 18.1}, "BEB_rate_coefficient_for_Maxwellian_electrons_m³_per_s": {"kT = 2 eV": 1.6e-16, "kT = 3 eV": 1.8e-15, "kT = 5 eV": 1.5e-14, "kT = 10 eV": 9.7e-14}, "agreement": "Its first level, at 11.12 eV, is 1% above ωB97M-V's vertical ionisation energy. Its peak is 18% above that on Hartree–Fock's levels, and its rate at kT = 3 eV is 41% above theirs."}, "in_ωB97M-V": {"dipole_moment_D": 9.09, "mean_polarisability_Å³": 12.9}, "atoms_in_ωB97X-D3(BJ)_Å": "Ga 0.000 0.000 0.000; F 1.190 1.088 -0.711; F -0.224 0.190 1.743; F -1.417 -0.295 -1.013; C 1.602 -2.235 0.993; C 2.233 -3.473 0.987; C 2.089 -4.292 -0.133; C 1.318 -3.850 -1.209; C 0.718 -2.600 -1.129; N 0.870 -1.820 -0.050; H 1.658 -1.547 1.840; H 2.823 -3.785 1.851; H 2.573 -5.272 -0.166; H 1.177 -4.465 -2.100; H 0.090 -2.195 -1.927", "run_times": ["ωB97X-D3(BJ) relaxations of a neutral species, with its vibrations, and its single points in four functionals and with spin–orbit coupling, and its ions at that structure, its Hartree–Fock orbitals and its dipole in small fields, in PySCF (15 atoms): 833 s on 8 vCPUs (AMD EPYC).", "ωB97X-D3(BJ) single points of a neutral and its cation, with the neutral's Hartree–Fock orbitals and G0W0 levels, in PySCF (15 atoms): 237 s on 8 vCPUs (AMD EPYC)."]}